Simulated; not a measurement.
{"formula": "SrAu5", "space_group": "P6/mmm", "property": "plasma frequency and Fermi velocity", "method": {"name": "r²SCAN", "program": "The DFT code and BoltzTraP2 26.3.1", "known_error": "In our tests on 28 metals, its plasma frequencies missed the measured ones by 13% in the median and were mostly too high, most of all in the magnets Fe and FeSn, at 1.7 and 2.6 times the measured."}, "notes": ["BoltzTraP2 interpolated the bands from 840 irreducible k-points. The sums over the Fermi surface are at 300 K, without spin–orbit coupling. The plasma frequency is Drude's, unscreened. All electrons are taken to have one mean free path λ, which isn't calculated. Correlations that make electrons heavier are left out."], "caution": "The crystal's structure or ground state is in some doubt; see the notes after the results.", "values": {"plasma_frequency_eV": 6.2, "rms_fermi_velocity_1e5_m_per_s": 9.79, "resistivity_times_mean_free_path_1e-16_ohm_m2": 13.3, "lowest_plasma_frequency_eV": 5.12, "highest_plasma_frequency_eV": 7.94, "resistivity_times_mean_free_path_along_best_axis_1e-16_ohm_m2": 8.96, "resistivity_times_mean_free_path_along_worst_axis_1e-16_ohm_m2": 17.5}, "structure": {"cell": {"a": 5.662, "c": 4.607}, "sites": [["Sr", "1a", 0, 0, 0], ["Au", "2c", "1/3", "2/3", 0], ["Au", "3g", 0.5, 0, 0.5]], "relaxed_in": "r²SCAN", "starting_structure": "a measured one from the Crystallography Open Database"}, "ground_state": {"method": "r²SCAN", "program": "dft", "energy_above_hull_meV_per_atom": 0, "magnetic_order": "none"}, "notes_on_the_results": {"notes": ["The plasma frequency is 5.12 eV in the ab plane and 7.94 along c, with a root mean square of 6.20.", "The resistivity times λ is 17.5 × 10⁻¹⁶ Ω m² in the ab plane and 8.96 along c, with a harmonic mean of 13.3.", "The remaining notes are on the crystal's structure and ground state.", "Learned potentials relaxed some other structures of this formula and put them higher, and DFT didn't calculate them, so one may still be lower."]}, "run_times": {"this_property": ["r²SCAN single point with band energies, 2 runs (6 atoms, 441 k-points): 11 s (bands at 60 k-points) and 19 s (bands at 152 k-points) on 4 vCPUs (Intel Xeon).", "r²SCAN single point with band energies, 5 runs (6 atoms, 441 k-points): from 6 s (bands at 320 k-points) to 19 s (bands at 840 k-points) on 16 vCPUs, summing to 54 s.", "BoltzTraP2, band interpolation and Boltzmann transport, 4 runs (6 atoms, 4 bands): from 11 s (152 irreducible k-points) to 14 s (840 irreducible k-points) on 4 vCPUs (AMD EPYC), summing to 48 s.", "Together these used 20 vCPU-minutes."]}}